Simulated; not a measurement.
{"subject": "A step of wet etching: the Si–C bond of SiF–CH₂ at a corner of the cage Si₄(CH₂)₆, whose other corners bear H, attacked in water by OH⁻, with 3 further water molecules", "context": "The cluster is a free molecule that stands for one site of SiC, with no lattice to hold it. The etchant is met in TMAH, KOH and ammonia baths. Clusters and etchants are crossed systematically, so this needn't be a workable etch, and one step's rate isn't a film's etch rate.", "cluster_smiles": "F[Si:1]12C[SiH]3C[SiH](C[SiH](C3)[CH2:2]1)C2", "etchant_smiles": "[OH-:3]", "numbered_atoms": "1 is the centre, 2 leaves it, and 3 or an atom like it attacks. Protons on N, O, S and halogens are free to move, so the names are of the starting forms.", "total_charge": -1, "method": {"search": "A learned potential (OrbMol-v2), with a correction for the solvent that we fitted to DFT, searched at random for the complexes, intermediates and saddles, with protons passing directly or by way of the other molecules. It kept only paths on which the named etchant breaks the named bond, though a water may bind the centre too, and which leave the cluster's other bonds whole. So an attack by another of the molecules, on another bond or on a capping group may be faster. Most of that search ran on a quicker network that we taught to copy the potential, which then refined the lowest. All structures are closed shells, so no path by way of radicals, or of the solid's own electrons and holes, was searched.", "structures_and_vibrations": "B3LYP-D4 in PySCF, in a C-PCM continuum of water with SMD's radii (but at least 2 Å for metals), then converged the lowest candidates, followed each saddle downhill to both its ends by relaxations in short steps, and gave the vibrations, by differences of its forces. Its basis is def2-SVP on H to F, and def2-TZVP on heavier atoms without the main groups' f functions, with diffuse functions on N, chalcogens and halogens. Every structure, vibration and energy here is from DFT or beyond. ", "energies": "Final energies are single points by PySCF, in the def2-TZVPD basis with density fitting, in SMD's continuum of water at 25 °C, with SMD18's radii for Br and I and at least 2 Å for each metal. Elements past Kr have def2's scalar-relativistic core potentials, and there is no other relativity, no spin–orbit coupling and no counterpoise correction. The second continuum is C-PCM, with 1.2 times the van der Waals radii (1.32 Å for H, and at least 2.4 Å for metals) and no surface tensions. The values in a vacuum are on the same structures. There most ions with two or more negative charges don't bind their last electrons, which only the basis holds in. CCSD(T) is a composite estimate of its basis limit in a vacuum, with ωB97M-V's solvation energy added: Hartree–Fock in quadruple zeta, MP2's correlation extrapolated from triple and quadruple zeta (both by PySCF), and Psi4's DLPNO-CCSD(T) less its local MP2 in triple zeta, with its normal cut-offs, but for a tight one on pairs and looser ones on triples. The bases are jun-cc-pV(n+d)Z for H, B to F and Al to Cl, cc-pwCVnZ for the d block, and aug-cc-pwCVnZ less its highest diffuse shell for the heavier p block, with core potentials from Cu on. The d block's outer cores and the heavier p block's d shells are correlated, and other cores are frozen. On 14 small reactions of ours, the local approximation was 0.014 eV (0.6% of their mean size) from canonical CCSD(T) on average, and at most 0.04 eV (3%), and bound every complex a little too weakly.", "charges_and_bond_orders": "Charges, Wiberg's bond orders (both in intrinsic atomic orbitals) and frontier levels are ωB97M-V's in SMD. Atoms are numbered by their lines in that point's own structure, and angles are in degrees.", "free_energies": "A free energy adds to each method's energy the zero-point and thermal terms of a rigid rotor and harmonic oscillator, with Grimme's free-rotor entropy for soft modes, at 1 mol/L. Each state is the lowest arrangement that was found for it, with no symmetry number or entropy of conformers, so values are for one bond. Changes of conformer and of hydrogen bonds, the moves of protons away from an intermediate's centre or within the reactants' and products' complexes, and a metal's uptake of water are all taken to be fast.", "barriers_and_rates": "The barrier is the largest rise in free energy along the path, from the separate reactants, their complex, or any intermediate that is reached before that rise's top. B3LYP-D4, with estimated thermal terms, judges which minima off the path are so reached. But where such a minimum seemed deep enough to raise the barrier, and its way in lay within about 30 kJ/mol of that top, ωB97M-V at 25 °C settles it for all methods. Every method's barrier is along the path that is lowest by ωB97M-V, which needn't be its own lowest. Rates are Eyring's, with no tunnelling or recrossing. The continuum is that of pure water at 25 °C at every temperature, which is a rough stand-in for a hot or concentrated bath, and its own entropy is counted in the energy. Bringing molecules together costs a gas's entropy here, so a barrier from the separate reactants probably grows too fast with temperature, by roughly 15 kJ/mol in 100 K, and these rates give no reliable activation energy."}, "known_errors": "These calculations missed their check against measurements, in every method. On 31 measured rates of molecules in water, ωB97M-V's barriers are 13 kJ/mol (17%) off on average, which is over a hundredfold in rate. It orders 49 of 53 clearly different pairs of molecules' rates rightly, but its differences are about as far off as the measured ones are large. Against 19 etch rates of Si, Ge and their compounds, each taken as one site's barrier, it's 27 kJ/mol (30%) off, and orders only 16 of 21 clear pairs rightly, so it doesn't predict selectivities. Its 22 activation energies are 30 kJ/mol (51%) too low on average. No molecule tested an oxidation, fluoride's attack on Si, or any bond of Si or Ge but Si–O, and nothing tested HfO₂, ZrO₂, a low-k film or any III–V compound but AlN. Water's own path also runs in such a bath, so a barrier above water's doesn't mean that this etchant slows the step. In our own tests, three new searches in place of the one, with an earlier and less thorough way of following them up, moved 102 barriers by 4 kJ/mol (6%) on average, 13 of them by over 10, and by at most 26. Converging and vibrating the structures again in a triple-zeta basis on every atom moved 21 smaller cases' barriers by 1.2 kJ/mol (1.4%) on average, and by at most 4. The forces leave out the grid's response. Adding it, on a finer grid, moved 34 structures' free energies by 0.3 kJ/mol on average (0.4% of a typical barrier), and by at most 3.", "separate_reactants": {"about": "The zero of every level is the cluster alone at 1 mol/L, and the etchant together with its waters at 1 mol/L, each in the continuum.", "cluster": {"centre": "Si2", "centre's_charge": 1.64, "centre's_neighbours": [{"atoms": "Si2–C10", "group": "CH₂(Si), which leaves", "length_ang": 1.858, "bond_order": 0.82, "charge": -1.11}, {"atoms": "Si2–F1", "group": "F", "length_ang": 1.646, "bond_order": 0.62, "charge": -0.59, "hydrogen_bonds_accepted": 0, "angle_from_the_leaving_atom": 109}, {"atoms": "Si2–C3", "group": "CH₂(Si)", "length_ang": 1.858, "bond_order": 0.82, "charge": -1.11, "angle_from_the_leaving_atom": 110}, {"atoms": "Si2–C11", "group": "CH₂(Si)", "length_ang": 1.858, "bond_order": 0.82, "charge": -1.11, "angle_from_the_leaving_atom": 110}], "highest_filled_eV": -9.759, "lowest_empty_eV": 0.797}, "etchant_with_its_waters": {"molecules": "OH⁻ + 3 H₂O", "highest_filled_eV": -9.85}}, "mechanism": "associative: the centre takes a new group, and the bond breaks afterwards", "lowest_path_found": [{"point": "the reactants' complex", "molecules": "Si₄C₆H₁₅F + OH⁻ + 3 H₂O", "free_energy_at_25_C_kJ_per_mol": {"ωB97M-V": 34.9, "PBE0-D3(BJ)": 34.3, "r²SCAN-D4": 32.9, "LC-ωPBE-D3(BJ)": 36.4, "ωB97M-V in C-PCM": 46.8}, "energy_without_thermal_terms_by_ωB97M-V_kJ_per_mol": -25.3, "centre": "Si2", "centre's_charge": 1.62, "centre's_neighbours": [{"atoms": "Si2–C10", "group": "CH₂(Si), which leaves", "length_ang": 1.856, "bond_order": 0.83, "charge": -1.1}, {"atoms": "Si2–F1", "group": "F", "length_ang": 1.652, "bond_order": 0.61, "charge": -0.57, "hydrogen_bonds_accepted": 1, "angle_from_the_leaving_atom": 109}, {"atoms": "Si2–C3", "group": "CH₂(Si)", "length_ang": 1.856, "bond_order": 0.83, "charge": -1.11, "angle_from_the_leaving_atom": 110}, {"atoms": "Si2–C11", "group": "CH₂(Si)", "length_ang": 1.856, "bond_order": 0.83, "charge": -1.11, "angle_from_the_leaving_atom": 110}]}, {"point": "saddle 1", "what": "Between the two ends of its descents, Si2–O13 forms.", "unstable_mode_per_cm": "158i", "that_mode_mostly_changes": ["Si2–O13"], "free_energy_at_25_C_kJ_per_mol": {"ωB97M-V": 81.9, "PBE0-D3(BJ)": 87.8, "r²SCAN-D4": 79.8, "LC-ωPBE-D3(BJ)": 91.4, "ωB97M-V in C-PCM": 78.6}, "energy_without_thermal_terms_by_ωB97M-V_kJ_per_mol": 10.8, "centre": "Si2", "centre's_charge": 1.58, "centre's_neighbours": [{"atoms": "Si2–C10", "group": "CH₂(Si), which leaves", "length_ang": 1.881, "bond_order": 0.8, "charge": -1.08}, {"atoms": "Si2–F1", "group": "F", "length_ang": 1.668, "bond_order": 0.59, "charge": -0.6, "hydrogen_bonds_accepted": 0, "angle_from_the_leaving_atom": 119}, {"atoms": "Si2–C3", "group": "CH₂(Si)", "length_ang": 1.931, "bond_order": 0.72, "charge": -1.1, "angle_from_the_leaving_atom": 100}, {"atoms": "Si2–C11", "group": "CH₂(Si)", "length_ang": 1.882, "bond_order": 0.8, "charge": -1.09, "angle_from_the_leaving_atom": 118}, {"atoms": "Si2–O13", "group": "OH", "length_ang": 2.3, "bond_order": 0.24, "charge": -0.87, "hydrogen_bonds_accepted": 2, "angle_from_the_leaving_atom": 83}]}, {"point": "intermediate 1", "what": "an adduct", "molecules": "Si₄C₆H₁₆OF⁻ + 3 H₂O", "free_energy_at_25_C_kJ_per_mol": {"ωB97M-V": 53.6, "PBE0-D3(BJ)": 65.1, "r²SCAN-D4": 56.5, "LC-ωPBE-D3(BJ)": 66.1, "ωB97M-V in C-PCM": 49.6}, "energy_without_thermal_terms_by_ωB97M-V_kJ_per_mol": -18.3, "centre": "Si2", "centre's_charge": 1.57, "centre's_neighbours": [{"atoms": "Si2–C10", "group": "CH₂(Si), which leaves", "length_ang": 1.98, "bond_order": 0.67, "charge": -1.11}, {"atoms": "Si2–F1", "group": "F", "length_ang": 1.93, "bond_order": 0.33, "charge": -0.67, "hydrogen_bonds_accepted": 1, "angle_from_the_leaving_atom": 174}, {"atoms": "Si2–C3", "group": "CH₂(Si)", "length_ang": 1.899, "bond_order": 0.78, "charge": -1.08, "angle_from_the_leaving_atom": 96}, {"atoms": "Si2–C11", "group": "CH₂(Si)", "length_ang": 1.899, "bond_order": 0.78, "charge": -1.09, "angle_from_the_leaving_atom": 96}, {"atoms": "Si2–O12", "group": "OH", "length_ang": 1.74, "bond_order": 0.65, "charge": -0.82, "hydrogen_bonds_accepted": 2, "angle_from_the_leaving_atom": 92}], "imaginary_modes_counted_as_real_per_cm": ["5i"]}, {"point": "saddle 2", "what": "Between the two ends of its descents, Si2–C10 breaks and H31 moves from O12 to C10.", "unstable_mode_per_cm": "276i", "that_mode_mostly_changes": ["C10–H31", "Si2–C10"], "free_energy_at_25_C_kJ_per_mol": {"ωB97M-V": 118.1, "PBE0-D3(BJ)": 124.5, "r²SCAN-D4": 116.3, "LC-ωPBE-D3(BJ)": 136.7, "ωB97M-V in C-PCM": 110.3}, "energy_without_thermal_terms_by_ωB97M-V_kJ_per_mol": 58.4, "centre": "Si2", "centre's_charge": 1.71, "centre's_neighbours": [{"atoms": "Si2–C10", "group": "CH₂(Si), which leaves", "length_ang": 2.829, "bond_order": 0.17, "charge": -1.23}, {"atoms": "Si2–F1", "group": "F", "length_ang": 1.68, "bond_order": 0.55, "charge": -0.63, "hydrogen_bonds_accepted": 0, "angle_from_the_leaving_atom": 165}, {"atoms": "Si2–C3", "group": "CH₂(Si)", "length_ang": 1.864, "bond_order": 0.81, "charge": -1.11, "angle_from_the_leaving_atom": 87}, {"atoms": "Si2–C11", "group": "CH₂(Si)", "length_ang": 1.865, "bond_order": 0.81, "charge": -1.11, "angle_from_the_leaving_atom": 87}, {"atoms": "Si2–O12", "group": "OH", "length_ang": 1.684, "bond_order": 0.69, "charge": -0.87, "hydrogen_bonds_accepted": 2, "angle_from_the_leaving_atom": 69}], "other_changing_bonds": [{"atoms": "C10–H31", "length_ang": 1.81, "bond_order": 0.12}]}, {"point": "the products' complex", "molecules": "Si₄C₆H₁₆OF⁻ + 3 H₂O", "free_energy_at_25_C_kJ_per_mol": {"ωB97M-V": -77.8, "PBE0-D3(BJ)": -67.0, "r²SCAN-D4": -80.3, "LC-ωPBE-D3(BJ)": -68.8, "ωB97M-V in C-PCM": -76.9}, "energy_without_thermal_terms_by_ωB97M-V_kJ_per_mol": -136.9, "centre": "Si2", "centre's_charge": 1.74, "centre's_neighbours": [{"atoms": "Si2–C10", "group": "CH₃(Si), which leaves", "length_ang": 4.356, "bond_order": 0, "charge": -0.88}, {"atoms": "Si2–F1", "group": "F", "length_ang": 1.658, "bond_order": 0.58, "charge": -0.61, "hydrogen_bonds_accepted": 0}, {"atoms": "Si2–C3", "group": "CH₂(Si)", "length_ang": 1.868, "bond_order": 0.76, "charge": -1.13}, {"atoms": "Si2–C11", "group": "CH₂(Si)", "length_ang": 1.867, "bond_order": 0.76, "charge": -1.13}, {"atoms": "Si2–O14", "group": "O", "length_ang": 1.601, "bond_order": 0.93, "charge": -1.03, "hydrogen_bonds_accepted": 3}], "imaginary_modes_counted_as_real_per_cm": ["48i", "23i"]}], "barrier": {"at_25_C_kJ_per_mol": {"ωB97M-V": 118.1, "PBE0-D3(BJ)": 124.5, "r²SCAN-D4": 116.3, "LC-ωPBE-D3(BJ)": 136.7, "ωB97M-V in C-PCM": 110.3}, "range_over_the_methods_kJ_per_mol": 26.4, "that_range_as_percent_of_ωB97M-V's_barrier": 22, "by_ωB97M-V_it_runs": "from the separate reactants to saddle 2", "its_parts_by_ωB97M-V_kJ_per_mol": {"energy_in_a_vacuum": -36.8, "the_continuum": 95.3, "zero_point_energy": 6.5, "thermal_enthalpy": 0.1, "minus_T_times_entropy": 53.1}, "the_same_rise_by_the_structures'_B3LYP-D4_kJ_per_mol": 133.8}, "rates": [{"celsius": 25, "barrier_by_ωB97M-V_kJ_per_mol": 118.1, "log10_of_the_rate_per_second_with_1_mol_per_L_of_etchant": {"ωB97M-V": -7.9, "PBE0-D3(BJ)": -9.0, "r²SCAN-D4": -7.6, "LC-ωPBE-D3(BJ)": -11.2, "ωB97M-V in C-PCM": -6.5}, "log10_of_the_dilute_rate_constant_from_the_separate_reactants_by_ωB97M-V_L_per_mol_s": -7.9}, {"celsius": 80, "barrier_by_ωB97M-V_kJ_per_mol": 128.0, "log10_of_the_rate_per_second_with_1_mol_per_L_of_etchant": {"ωB97M-V": -6.1, "PBE0-D3(BJ)": -7.0, "r²SCAN-D4": -5.8, "LC-ωPBE-D3(BJ)": -8.8, "ωB97M-V in C-PCM": -4.9}}], "net_reaction": {"about": "That bond's reaction with the neutral reagent, between separate molecules in the continuum with no explicit water, each at 1 mol/L but for water, which is pure. Against eight measured equilibria, ωB97M-V's net reactions are 28 kJ/mol (109%) too favourable for the four in which HF replaces a borate's OH, and 6 (47%) off on average for the rest.", "smiles": "F[Si]12C[SiH]3C[SiH](C[SiH](C3)C1)C2 + O >> C[SiH]1C[SiH]2C[SiH](C1)C[Si](O)(F)C2", "free_energy_at_25_C_kJ_per_mol": {"ωB97M-V": -57.8, "PBE0-D3(BJ)": -53.9, "r²SCAN-D4": -65.1, "LC-ωPBE-D3(BJ)": -49.6, "CCSD(T)": -57.5, "ωB97M-V in C-PCM": -60.0}, "energy_without_thermal_terms_by_ωB97M-V_kJ_per_mol": -84.1}, "starts_in_the_search": 7732, "series": ["SiR with three bridges to the cage Si₄(CH₂)₆, in which what changes is the group R on the centre", "SiF–CH₂ at a corner of the cage Si₄(CH₂)₆, whose other corners bear H with each etchant"], "structures_ang": {"the separate cluster": ["F -3.468 0.447 -0.108", "Si -1.836 0.236 -0.058", "C -1.238 0.549 1.673", "Si 0.632 0.317 1.767", "C 1.438 1.512 0.562", "Si 0.841 1.219 -1.195", "C 1.242 -0.551 -1.679", "Si 0.433 -1.781 -0.512", "C 1.037 -1.439 1.234", "C -1.433 -1.506 -0.560", "C -1.033 1.433 -1.230", "H -1.727 -0.148 2.376", "H -1.493 1.578 1.983", "H 1.106 0.569 3.158", "H 1.208 2.550 0.862", "H 2.535 1.391 0.603", "H 1.480 2.182 -2.137", "H 0.897 -0.739 -2.712", "H 2.337 -0.697 -1.665", "H 0.751 -3.181 -0.916", "H 0.570 -2.155 1.934", "H 2.130 -1.595 1.282", "H -1.803 -1.703 -1.581", "H -1.923 -2.222 0.123", "H -1.286 2.470 -0.946", "H -1.399 1.264 -2.257"], "the reactants' complex": ["F -2.344 -0.827 -0.688", "Si -1.110 -0.341 0.296", "C -1.611 -0.638 2.059", "Si -0.234 -0.089 3.224", "C 0.098 1.736 2.925", "Si 0.600 2.058 1.143", "C 2.140 1.051 0.769", "Si 1.836 -0.786 1.019", "C 1.315 -1.064 2.802", "C 0.417 -1.315 -0.107", "C -0.796 1.467 0.019", "O -2.743 0.619 -3.221", "O 1.543 0.780 -3.165", "O -0.537 -0.415 -4.180", "O -0.774 -2.841 -3.236", "H -1.819 -1.711 2.218", "H -2.532 -0.075 2.290", "H -0.640 -0.326 4.639", "H 0.902 2.079 3.600", "H -0.808 2.320 3.165", "H 0.851 3.511 0.919", "H 2.959 1.378 1.435", "H 2.469 1.238 -0.268", "H 3.059 -1.575 0.695", "H 2.136 -0.760 3.475", "H 1.130 -2.140 2.971", "H 0.230 -2.395 0.023", "H 0.711 -1.142 -1.157", "H -0.522 1.649 -1.034", "H -1.708 2.050 0.237", "H -1.895 0.232 -3.624", "H -2.800 0.190 -2.352", "H 1.336 0.868 -2.224", "H 0.730 0.316 -3.567", "H -0.505 -0.416 -5.148", "H -0.413 -2.787 -2.340", "H -0.669 -1.901 -3.613"], "saddle 1": ["F 2.049 -2.037 0.665", "Si 1.097 -0.790 0.099", "C 2.530 0.503 0.125", "Si 2.097 2.215 -0.481", "C 1.474 2.094 -2.251", "Si 0.062 0.860 -2.330", "C -1.316 1.464 -1.202", "Si -0.730 1.685 0.572", "C 0.698 2.902 0.571", "C -0.119 0.049 1.264", "C 0.693 -0.808 -1.739", "O -3.207 -2.348 2.587", "O -0.404 -2.526 0.260", "O -2.883 -2.038 -0.184", "O -0.525 -3.175 2.744", "H 3.364 0.114 -0.488", "H 2.910 0.581 1.161", "H 3.279 3.133 -0.419", "H 1.139 3.085 -2.604", "H 2.290 1.759 -2.915", "H -0.450 0.736 -3.729", "H -1.690 2.433 -1.578", "H -2.163 0.757 -1.237", "H -1.856 2.194 1.415", "H 0.371 3.880 0.176", "H 1.048 3.057 1.607", "H 0.405 0.275 2.210", "H -0.984 -0.582 1.506", "H 1.626 -1.014 -2.295", "H -0.035 -1.586 -2.009", "H -3.202 -2.187 1.615", "H -0.070 -3.246 -0.293", "H -0.424 -2.930 1.748", "H -2.948 -1.122 -0.489", "H -1.875 -2.215 -0.062", "H -2.282 -2.635 2.765", "H 0.030 -2.537 3.217"], "intermediate 1": ["F -2.136 -0.533 0.332", "Si -0.337 -0.290 -0.322", "C -0.804 1.531 -0.599", "Si 0.274 2.711 0.376", "C 0.442 2.121 2.155", "Si 1.281 0.441 2.270", "C 2.949 0.538 1.416", "Si 2.682 0.993 -0.389", "C 1.975 2.736 -0.415", "C 1.457 -0.186 -1.152", "C 0.253 -0.856 1.392", "O -0.866 -1.491 -1.464", "O -3.346 -1.331 -2.673", "O -1.721 -3.949 -0.581", "O -4.007 -2.344 -0.003", "H -1.862 1.720 -0.366", "H -0.650 1.770 -1.667", "H -0.323 4.085 0.367", "H -0.560 2.063 2.619", "H 1.026 2.861 2.732", "H 1.455 0.074 3.711", "H 3.453 -0.442 1.492", "H 3.597 1.287 1.904", "H 3.997 0.974 -1.111", "H 1.886 3.095 -1.456", "H 2.649 3.426 0.123", "H 1.338 0.092 -2.218", "H 1.909 -1.198 -1.143", "H 0.903 -1.740 1.260", "H -0.589 -1.155 2.034", "H -0.170 -1.678 -2.111", "H -3.851 -1.676 -1.912", "H -2.427 -1.323 -2.315", "H -1.378 -3.078 -0.906", "H -1.731 -4.518 -1.365", "H -3.347 -1.623 0.169", "H -3.421 -3.107 -0.183"], "saddle 2": ["F 1.245 2.124 0.831", "Si 0.366 0.803 0.278", "C 1.209 0.506 -1.358", "Si 1.862 -1.229 -1.673", "C 2.607 -1.908 -0.087", "Si 1.304 -2.085 1.255", "C -0.061 -3.201 0.640", "Si -0.869 -2.529 -0.932", "C 0.488 -2.360 -2.237", "C -1.679 -0.932 -0.620", "C 0.627 -0.386 1.691", "O -1.117 1.600 0.233", "O -2.033 2.709 2.568", "O -1.815 5.250 1.344", "O -1.286 3.974 -1.124", "H 0.511 0.766 -2.172", "H 2.056 1.213 -1.424", "H 2.926 -1.138 -2.723", "H 3.416 -1.242 0.262", "H 3.059 -2.896 -0.290", "H 1.932 -2.663 2.486", "H -0.829 -3.312 1.427", "H 0.352 -4.207 0.442", "H -1.757 -3.655 -1.430", "H 0.907 -3.357 -2.465", "H 0.049 -1.969 -3.173", "H -2.159 -0.560 -1.548", "H -2.475 -1.049 0.144", "H -0.329 -0.521 2.225", "H 1.325 0.095 2.400", "H -1.646 0.803 -0.108", "H -1.362 2.526 3.243", "H -1.703 2.254 1.754", "H -1.608 4.915 0.444", "H -1.897 4.427 1.873", "H -1.211 3.088 -0.691", "H -0.406 4.146 -1.490"]}, "run_times": ["search by a learned potential (OrbMol-v2) plus a model of solvation (37 atoms): 1,224 s on 32 vCPUs (AMD EPYC).", "convergence of saddles, with the descents to their ends, by B3LYP-D4 in C-PCM water, in PySCF, 2 runs (37 atoms): 1,457 to 1,479 s each on 16 vCPUs (AMD EPYC).", "relaxation of the lowest candidates by B3LYP-D4 in C-PCM water, in PySCF, 3 runs (37 atoms): 891 to 1,638 s each on 16 vCPUs (AMD EPYC, Intel Xeon).", "vibrations by B3LYP-D4 in C-PCM water, in PySCF, 6 runs (29 to 37 atoms): 605 to 2,056 s each on 32 vCPUs (AMD EPYC).", "search by a learned potential (OrbMol-v2) plus a model of solvation, 3 runs (11 to 29 atoms): 31 to 298 s each on 16 vCPUs (AMD EPYC).", "relaxation of the lowest candidates by B3LYP-D4 in C-PCM water, in PySCF, 2 runs (26 to 29 atoms): 54 to 300 s each on 8 vCPUs (AMD EPYC).", "vibrations by B3LYP-D4 in C-PCM water, in PySCF (26 atoms): 892 s on 16 vCPUs (Intel Xeon).", "relaxation of the lowest candidates by B3LYP-D4 in C-PCM water, in PySCF, 2 runs (3 to 11 atoms): 17 to 108 s each on 4 vCPUs (AMD EPYC).", "vibrations by B3LYP-D4 in C-PCM water, in PySCF, 2 runs (3 to 11 atoms): 7 to 101 s each on 4 vCPUs (AMD EPYC).", "search by a learned potential (OrbMol-v2) plus a model of solvation (3 atoms): 10 s on 4 vCPUs (AMD EPYC).", "def2-TZVPD single points in PySCF, in four functionals in SMD water, and in ωB97M-V also in C-PCM and a vacuum, 6 runs (29 to 37 atoms): 655 to 1,403 s each on 8 vCPUs (AMD EPYC, Intel Xeon).", "def2-TZVPD single points in PySCF, in four functionals in SMD water, and in ωB97M-V also in C-PCM and a vacuum, 3 runs (3 to 26 atoms): 18 to 842 s each on 4 vCPUs (AMD EPYC)."]}